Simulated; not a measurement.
{"formula": "BaRuTeO6", "space_group": "P312", "property": "altermagnetism and spin splitting", "method": {"name": "r²SCAN", "program": "dft", "known_error": "Its classing of a given order agreed with a second analysis for all 137 antiferromagnets in our tests, so it is as sure as the calculated order and structure."}, "notes": ["These values belong to the calculated collinear order, which may well not be the real one, and another order would have others.", "The values leave out spin–orbit coupling.", "The remaining notes are on the crystal's structure and ground state.", "The magnetic orders were compared without spin–orbit coupling, which is strong on Ru, and can change which is lowest.", "r²SCAN can choose the wrong magnetic order, or give one to a crystal that really has none."], "caution": "The crystal's structure or ground state is in some doubt; see the notes after the results.", "values": {"is_altermagnet": false, "largest_spin_moment_within_a_sphere_μB": 1.16}, "structure": {"cell": {"a": 5.273, "c": 5.759}, "sites": [["Ba", "1a", 0, 0, 0], ["Ru", "1d", "1/3", "2/3", 0.5], ["Te", "1f", "2/3", "1/3", 0.5], ["O", "6l", 0.3905, 0.0066, 0.6917]], "relaxed_in": "r²SCAN", "starting_structure": "a calculated one, made by putting other elements into a structure from the Materials Project or the Crystallography Open Database and relaxing it with the learned potential PET-OMat"}, "ground_state": {"method": "r²SCAN", "program": "dft", "energy_above_hull_meV_per_atom": 0, "magnetic_order": "antiferromagnetic", "kind_of_order_is_decided_in_this_method": false}, "notes_on_the_results": {"notes": ["In the calculated order, spins are parallel out to 5.27 Å, and opposed in all of the Ru–Ru pairs at 5.76 Å and in all at 7.81 Å. The real crystal's pattern can be another.", "It isn't an altermagnet, since a translation takes one spin's atoms to the other's, which makes the two spins' bands the same at every k-point. None of the orders that were searched is one.", "The remaining notes are on the crystal's structure and ground state.", "The magnetic order is undecided, since the lowest states are too close to rank with confidence.", "The gap depends on the order: in r²SCAN and on the same k-points, another state, with a net moment of 2.0 μB per formula unit, has a gap that is 0.09 eV narrower.", "Without a U, the gap in r²SCAN of a compound with moments on an open d shell can be several times too narrow."]}}